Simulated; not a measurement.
{"property": "migration barrier of a dopant or an impurity", "host": "ZrO2", "host_structure": "tetragonal", "guest": "Zn", "defect": "interstitial Zn", "charge": 0, "unpaired_electrons": 0, "choice_of_charge": "A rough first look in r²SCAN tried the charges +2 and 0. This one was taken as the lowest of those over part of the gap. It needn't be the stable one at a given Fermi level.", "definition": "The highest point of the lowest path that was found on which the guest can travel without end in at least one direction, counted from the defect's lowest form (a form is a relaxed local minimum), at a fixed charge and spin. As for diffusion in equilibrium, the path needn't pass through that form, though a guest that starts there has to get out of it first. The guest may take a host atom's site while that atom stays beside it (within 3.3 Å for the lowest form, unless the path has a lower one, and about 4.7 Å on the way, or 0.3 Å more in the larger cell). It leaves out the energy to form the defect, and any trapping at others.", "method": "Plane-wave PAW DFT in our DFT code, on the host's r²SCAN lattice, with the supercell fixed and all atoms free. Forms were relaxed from many starts and joined by climbing-image elastic bands, in r²SCAN at 420 eV, in 96 sites with one mean-value k-point. The search then went on from its low forms and hops in 216 sites with the Γ point. In all it took 242 relaxations and 175 bands in r²SCAN. r²SCAN's barrier is from single points on the deciding structures, at 520 eV with one mean-value k-point. HSE06's adds to each of those the change from r²SCAN to HSE06 in the 216-site cell, where both relaxed the forms and the bands. That change is first tried in 96 sites, but this defect distorts too much of so small a cell. HSE06 had no search of its own. The barrier has no spin polarisation. Single points at 420 eV, with the searches' k-points, then tested the lowest form and the highest saddle against r²SCAN's triplet and, if that lay under 2.5 eV above, against a start with opposite spins. Warnings about magnetism can come from those. There is no zero-point, thermal, spin–orbit or added dispersion term.", "known_errors": "Against measured barriers of interstitials, r²SCAN missed 13 in covalent semiconductors, mostly silicon, by 0.11 eV on average (at worst 0.75 too low); 5 of H, Li and He in TiO₂, SnO₂ and In₂O₃ by 0.42 eV on average (at worst 1.15 too low); and 10 loosely measured ones, most in nitrides, by 0.43 eV on average (at worst 1.15 too low). HSE06 did about as well. None was of a halogen or in HfO₂, ZrO₂ or Al₂O₃, and a measured barrier can include trapping or be along a harder direction. The search can miss a lower form or path. A second one, with other random starts and twice the effort, moved 3 of 97 barriers by over 0.1 eV. VASP, on the same structures, came within 0.02 eV of 18 r²SCAN barriers of closed-shell defects in hosts with a gap, on average, and 0.11 at worst.", "doubts": ["Some of these results are doubtful; see the notes after them."], "migration_barrier_eV": {"r2SCAN": 1.46, "HSE06": 1.23}, "r2SCAN_barrier_is_for_travel": "within the (0 0 1) plane", "directions": {"about": "These are r²SCAN's as relaxed, and those by extent count from form A. Directions and planes are in the conventional cell, and stand for their equivalents, which together may span more dimensions than one path does. All but the lowest had a lighter search, and so are upper bounds.", "r2SCAN_barriers_by_extent_of_travel_eV": {"within the (0 0 1) plane": 1.43, "in all three dimensions": 1.73}}, "path": {"about": "Structures and energies here are r²SCAN's as relaxed, before the final single points, and energies count from form A. A letter stands for all of a form's copies by symmetry, and a hop may be taken either way. Up to five of the lowest forms are listed, with those on the path. Other atoms than those named may lie well off their sites.", "forms": {"A": {"r2SCAN_energy_eV": 0.0, "is": "Zn between the sites. Nearest to the guest are 4 O at 1.96 to 2.31 Å."}, "B": {"r2SCAN_energy_eV": 0.54, "is": "Zn 0.4 Å from a site of Zr, with a displaced Zr atom 2.9 Å from it. Nearest to the guest are 6 O at 1.95 to 2.32 Å."}, "C": {"r2SCAN_energy_eV": 0.58, "is": "Zn between the sites. Nearest to the guest are 6 O at 1.95 to 2.31 Å."}, "D": {"r2SCAN_energy_eV": 0.59, "is": "Zn between the sites. Nearest to the guest are 6 O at 1.96 to 2.28 Å."}, "E": {"r2SCAN_energy_eV": 0.65, "is": "Zn 0.4 Å from a site of Zr, with a displaced Zr atom 2.8 Å from it. Nearest to the guest are 2 O at 1.91 Å and 2 O at 2.12 Å."}, "F": {"r2SCAN_energy_eV": 0.84, "is": "Zn between the sites, with a displaced O atom 4.7 Å from it. Nearest to the guest are 5 O at 2.05 to 2.40 Å and 1 Zr at 2.56 Å."}}, "hops": [{"hop": 1, "between": ["A", "A"], "largest_moves": "O by 0.4 Å, O by 0.3 Å, O by 0.3 Å, O by 0.3 Å and O by 0.3 Å", "r2SCAN_energies_along_it_eV": [0.0, 0.0, 0.0, 0.0, 0.0]}, {"hop": 2, "between": ["A", "A"], "largest_moves": "Zr by 0.5 Å, Zr by 0.5 Å, O by 0.4 Å, O by 0.4 Å and Zn by 0.4 Å", "r2SCAN_energies_along_it_eV": [0.0, 0.0, 0.04, 0.01, 0.0]}, {"hop": 3, "between": ["A", "F"], "largest_moves": "O by 2.3 Å, O by 2.0 Å and Zn by 0.7 Å", "r2SCAN_energies_along_it_eV": [0.0, 0.2, 0.53, 0.76, 1.06, 1.21, 1.07, 0.98, 0.94, 0.89, 0.84]}, {"hop": 4, "between": ["F", "F"], "largest_moves": "Zn by 2.5 Å, O by 1.9 Å and O by 1.9 Å", "r2SCAN_energies_along_it_eV": [0.84, 0.93, 1.0, 1.1, 1.3, 1.43, 1.25, 1.09, 1.0, 0.96, 0.84], "is_the_highest": true}], "a_sequence_of_hops_that_repeats": [1, 2, 3, 4, 3], "at_the_highest_saddle": "Nearest to the guest are 1 O at 1.88 Å and 2 O at 2.21 Å."}, "r2SCAN_as_relaxed_by_sites_in_the_supercell_eV": {"96": 1.84, "216": 1.43, "96, for the larger cell's form and saddle": 1.55}, "structures": {"about": "The cells are the host's r²SCAN ones. The atoms are those within 4.5 Å of the guest, in Å from it, as r²SCAN relaxed them. The saddle needn't lie beside the lowest form.", "space_group": "P4_2/nmc (137)", "conventional_cell_ang": [[3.601, 0.0, 0.0], [0.0, 3.601, 0.0], [0.0, 0.0, 5.227]], "supercell_ang": [[10.803, 0.0, 10.454], [0.0, 10.803, 10.454], [-10.803, 0.0, 10.454]], "lowest_form": ["Zn 0.00 0.00 0.00", "O -1.70 -0.06 -0.96", "O 0.07 1.91 0.83", "O -0.01 -1.96 1.06", "O -1.64 0.07 1.63", "O 0.47 1.65 -1.82", "O 1.91 -0.12 1.67", "O 0.16 -1.94 -1.67", "Zr 1.99 1.61 -0.13", "Zr 1.85 -1.84 0.00", "Zr -1.91 1.85 0.05", "Zr -1.80 -2.09 -0.06", "Zr 0.16 -0.15 -2.77", "O 2.61 -0.20 -0.99", "Zr 0.11 -0.18 2.80", "O -1.58 3.47 -1.11", "O 0.10 1.71 3.59", "O -1.68 -0.14 -3.66", "O -3.49 -1.87 1.01", "O -3.62 1.73 1.07", "O -3.45 1.72 -1.58", "O 1.99 -0.18 -3.68", "O 0.11 -2.00 3.68", "O 2.04 3.50 -1.11", "O -1.77 3.49 1.54", "O -3.39 -1.93 -1.63", "O 3.77 1.66 1.02", "O -1.65 -3.78 -1.10", "Zr 0.12 3.47 2.50", "O 1.96 3.50 1.53", "O 2.00 -3.66 -1.11", "O 3.73 -1.93 0.98", "Zr -3.50 -0.12 2.58", "Zr -3.47 -0.10 -2.63", "O -1.74 -3.74 1.51", "Zr 0.19 3.48 -2.67", "O 1.88 -3.67 1.53"], "highest_saddle": ["Zn 0.00 0.00 0.00", "O 0.86 0.00 -1.68", "O -1.44 -1.45 -0.84", "O -1.44 1.45 -0.84", "Zr -2.36 0.00 0.58", "Zr 2.50 0.00 0.22", "O -1.60 -1.65 1.83", "O -1.60 1.65 1.83", "O 2.35 -1.85 -0.74", "O 2.35 1.85 -0.74", "Zr 0.24 -1.79 -2.52", "Zr 0.24 1.79 -2.52", "O 2.08 -1.62 1.84", "O 2.08 1.62 1.84", "Zr 0.26 -1.85 2.84", "Zr 0.26 1.86 2.84", "Zr -1.52 -3.33 0.16", "O 0.21 -3.42 1.28", "Zr -1.52 3.33 0.16", "O 0.21 3.42 1.28", "O 0.19 -3.44 -1.34", "O 0.18 3.44 -1.34", "O 0.11 0.00 3.70", "O -3.66 0.00 -1.40", "O 0.23 0.00 -4.07", "Zr 2.05 -3.57 0.32", "Zr 2.05 3.57 0.32", "O -3.89 -1.27 0.89", "O -3.89 1.27 0.89", "O -1.58 -1.75 -3.48", "O -1.58 1.75 -3.48", "O 4.04 0.00 -1.29", "O 4.12 0.00 1.37", "O 2.10 -1.85 -3.41", "O 2.10 1.85 -3.41"]}, "notes_on_the_results": {"doubts": ["The r²SCAN search in the smaller supercell gave a path whose top lies 0.3 eV above this path's highest saddle in that same cell. The larger one's search is lighter, so a still lower path is likelier than usual.", "With this defect the whole of the smaller supercell can distort from the tetragonal structure, and fall in r²SCAN by 1.5 eV. The barrier is for a host that doesn't, and since the search sets aside any path on which it does, a lower one is likelier than usual."]}, "warnings_in_any_run_including_those_set_aside": {"cutoff_below_recommended": "The cutoff of 420 eV is below the recommended 500 eV.", "changed_orbitals": "An atom's p, d or f electrons moved to other orbitals or atoms between two SCF runs.", "neb_electronic_states": "The barrier may be based on energies from two different electronic states.", "neb_end_point": "The last end point has a residual force of 1.81 eV/Å, so the barrier from this end point is underestimated.", "lost_moment": "An atom or the cell lost its initial magnetic moment."}, "run_times": ["a first look at one charge, with several r²SCAN relaxations side by side, in our DFT code (97 atoms): 245 s on 16 vCPUs (AMD EPYC).", "a stretch of the search, which is many r²SCAN relaxations and elastic bands, in our DFT code, 8 runs (97 to 217 atoms): 4,468 to 7,719 s each on 16 vCPUs (AMD EPYC).", "r²SCAN single point, in our DFT code, 2 runs (97 atoms): 21 to 23 s each on 16 vCPUs (AMD EPYC).", "r²SCAN single point, at the higher cutoff and on the finer mesh, in our DFT code, 2 runs (217 atoms): 57 to 61 s each on 16 vCPUs (AMD EPYC).", "relaxations in r²SCAN and then in HSE06, in our DFT code (97 atoms): 180 s on 16 vCPUs (AMD EPYC).", "elastic bands in r²SCAN and then in HSE06, with their ends' relaxations, in our DFT code (97 atoms): 1,490 s on 16 vCPUs (AMD EPYC).", "HSE06 single point, in our DFT code (97 atoms): 65 s on 16 vCPUs (AMD EPYC).", "r²SCAN single points that test a closed shell against spin-polarised states, in our DFT code (217 atoms): 255 s on 16 vCPUs (AMD EPYC).", "r²SCAN and HSE06 single points that test a closed shell against spin-polarised states, in our DFT code, 2 runs (97 atoms): 235 to 271 s each on 16 vCPUs (AMD EPYC).", "relaxations in r²SCAN and then in HSE06, in the larger supercell, in our DFT code (217 atoms): 635 s on 16 vCPUs (Intel Xeon).", "elastic bands in r²SCAN and then in HSE06, with their ends' relaxations, in the larger supercell, in our DFT code (217 atoms): 1,266 s on 16 vCPUs (Intel Xeon).", "HSE06 single point, in the larger supercell, in our DFT code (217 atoms): 2,671 s on 16 vCPUs (Intel Xeon)."]}